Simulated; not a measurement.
{"formula": "Y2Pd3Au4", "space_group": "C2/m", "property": "Mössbauer parameters", "of": {"nucleus": "197Au"}, "method": {"name": "r²SCAN", "program": "dft", "known_error": "Those of linear gold(I) were 11 to 38% too small, and those of square-planar gold(III) up to 1.9 mm/s off, most of all where the measured one is near zero."}, "notes": ["Spin–orbit coupling is left out, which can move the gradients at and beside Au. In our tests it moved some heavy elements' by next to nothing, and Bi's in Bi₂Se₃ by over half.", "The line was fitted to shifts from −1.47 to +2.45 mm/s, so one outside that range may be further off."], "structure": {"cell": {"a": 9.602, "b": 4.225, "c": 8.776, "beta": 111.71}, "sites": [["Y", "4i", 0.3259, 0, 0.7673], ["Pd", "2a", 0, 0, 0], ["Pd", "4i", 0.341, 0, 0.4456], ["Au", "4i", 0.0102, 0, 0.3394], ["Au", "4i", 0.3358, 0, 0.1121]], "relaxed_in": "r²SCAN", "starting_structure": "a calculated one from the Alexandria database"}, "values": {"sites": {"Au1": {"isomer_shift_mm_per_s": null, "quadrupole_splitting_mm_per_s": -0.59, "Vzz_1e21_V_per_m2": -5.33, "asymmetry": 0.47, "Vzz_axis": "at 50° to its shortest bond (to Pd)"}, "Au2": {"isomer_shift_mm_per_s": null, "quadrupole_splitting_mm_per_s": 0.92, "Vzz_1e21_V_per_m2": 8.68, "asymmetry": 0.07, "Vzz_axis": "at 39° to its shortest bond (to Pd)"}}}, "ground_state": {"method": "r²SCAN", "program": "dft", "energy_above_hull_meV_per_atom": 42, "magnetic_order": "none"}, "notes_on_the_results": {"notes": ["The parameters are for atoms at rest. Velocities are for the γ ray of 77.3 keV. The splitting has the sign of eQVzz, for the ground level's tabulated quadrupole moment Q of +547 mb (Stone, IAEA, INDC(NDS)-0833, 2021). A site's number counts its element's sites in the structure's order.", "At Au1 the isomer shift comes out as +2.54 mm/s.", "At Au2 the isomer shift comes out as +3.48 mm/s.", "By Löwdin's projections in the DFT code, Au1's d orbitals hold 9.67 electrons, and dxy + dx²−y² − (dxz + dyz)/2 − dz² is −0.01, with z along the axis of Vzz; Au2's d orbitals hold 9.66 electrons, and dxy + dx²−y² − (dxz + dyz)/2 − dz² is +0.01, with z along the axis of Vzz. These counts move charge from anions to cations, so they compare only between sites with like neighbours, and to about 0.03 electron. A positive imbalance makes Vzz more positive, but uneven p orbitals, which aren't counted, often outweigh it.", "The isomer shift is against a source in Pt, from the density at the nucleus by a straight line that is fitted to the measured shifts of 12 sites. It misses those by nearly a fifth of their range, so the shift isn't given as a value."]}, "run_times": {"this_property": ["r²SCAN single point with electric field gradients (9 atoms, 2,560 k-points): 87 s on 16 vCPUs (Intel Xeon).", "r²SCAN single point with electric field gradients on a coarser k-mesh as a check (9 atoms, 1,152 k-points): 1.8 min on 4 vCPUs (Intel Xeon).", "r²SCAN single point (9 atoms, 576 k-points): 18 s on 16 vCPUs (AMD EPYC).", "Together these used 35 vCPU-minutes."]}}